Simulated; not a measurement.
{"formula": "Zn2MnF6", "space_group": "R3", "property": "band gap", "method": {"name": "HSE06, without phonons or spin–orbit coupling", "program": "dft", "known_error": "We have no test on such salts of divalent manganese, and in our tests on ten ionic halides without moments, to which it gave 4 to 6 eV, HSE06 was 1.1 to 2.6 eV narrower than the measured band gap."}, "notes": ["Excitations within a partly filled d shell can absorb light far below this gap.", "The remaining notes are on the crystal's structure and ground state.", "r²SCAN+U can choose the wrong magnetic order, or give one to a crystal that really has none."], "caution": "The crystal's structure or ground state is in some doubt; see the notes after the results.", "values": {"band_gap_eV": 4.08, "gap_type": "direct", "valence_top_at": "Γ", "conduction_bottom_at": "Γ", "least_direct_gap_eV": 4.08, "sizes_of_the_largest_moments_within_atomic_spheres_μB": {"Mn": 4.23}}, "structure": {"cell": {"a": 5.349, "c": 14.078}, "sites": [["Zn", "3a", 0, 0, 0], ["Zn", "3a", 0, 0, 0.2011], ["Mn", "3a", 0, 0, 0.5043], ["F", "9b", 0.0091, 0.3403, 0.5936], ["F", "9b", 0.0344, 0.6314, 0.7667]], "relaxed_in": "r²SCAN+U (U = 1.7 eV on Mn)", "starting_structure": "a calculated one from the Alexandria database"}, "ground_state": {"method": "r²SCAN+U", "program": "dft", "energy_above_hull_meV_per_atom": 69, "band_gap_eV": 2.82, "magnetic_order": "ferromagnetic", "kind_of_order_is_decided_in_this_method": false}, "notes_on_the_results": {"notes": ["Both edges belong to the majority spin.", "The remaining notes are on the crystal's structure and ground state.", "The magnetic order is undecided, since the lowest states are too close to rank with confidence.", "The gap depends on the order: in r²SCAN+U and on the same k-points, another state, with opposed spins and no net moment, has a gap that is 0.17 eV wider."]}, "run_times": {"this_property": ["HSE06 single point with band energies (9 atoms, 4×4×4 k-mesh, bands at 1 k-point, spin-polarised): 48 s on 16 vCPUs (AMD EPYC)."]}}